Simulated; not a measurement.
{"material": "amorphous Ta₀.₆Hf₀.₄O₂.₃ on Si", "family": "amorphous insulators on silicon, germanium and other cubic channels", "design": {"channel": "Si", "host": "Ta", "guest": "Hf", "share": 0.4, "nitrogen": 0}, "what": "one cell of amorphous Ta₀.₆Hf₀.₄O₂.₃", "formula": "Hf12Ta18O69", "method": "Quenched from the melt with the learned potential PET-MAD, which also gave the vibrations, and relaxed with its cell in r²SCAN (our DFT code). The gap with vibrations is from one snapshot, so its difference from the gap at rest is noisy. A gap is at Γ. It passes over one filled level for every 20 anions, and up to as many empty ones that are spread over fewer than ten atoms. The optical permittivity is from r²SCAN in VASP.", "check_against_measurements": {"summary": "This method failed its check, against internal photoemission from one group on 12 channels and photoemission from seven groups on silicon. Between channels, a change in the insulator's conduction edge over the channel's valence edge was 0.68 eV off (root mean square), where 0.5 was allowed and predicting no change gives 0.70. A change of insulator was 0.69 eV off for electrons, against 0.64, and 0.87 for holes, against 0.92. Without silica, both were about twice as far off as predicting no change. Against internal photoemission, the conduction edges of insulators other than silica lay 0.5 eV too low on silicon, on average, and 0.5 eV too high on germanium. Barriers for holes were 0.7 eV too high on average, and Al₂O₃'s and HfO₂'s on silicon 0.9 to 2.3 eV too high. Nine of the alloy channels weren't compared, SiGe among them. The channel's gap, which the barrier for electrons subtracts, is unchecked, as are the density, the permittivity and the bonds.", "properties": {}}, "caveats": ["By our own rule, a cell is partly crystallised if its cations' strongest Bragg peak is over half a perfect crystal's. Glassy ones have 0.15 to 0.4 of it, and some lie between.", "The hybrid's gaps of these glasses can miss those of real films by about 2 eV either way. Silica's is 9.9 eV against a measured 8.9 (Afanas'ev and Stesmans, 2000)."], "quench_ps": 14.1, "partly_crystallised": false, "density_g_cm3": 7.908, "optical_permittivity_zz": 4.193, "gap_ev": {"r2scan": 4.177, "hse06": 5.269, "dielectric_dependent_pbe0": 5.93, "dielectric_dependent_pbe0_with_vibrations": 5.632}, "cations": {"Hf": {"anions_around": 6.333, "median_bond_angstrom": 2.097}, "Ta": {"anions_around": 5.611, "median_bond_angstrom": 1.958}}, "largest_force_left_ev_angstrom": 0.017, "structure_from_learned_potential": {"lattice_angstrom": [[11.138, 0.0, 0.0], [0.0, 11.138, 0.0], [0.0, 0.0, 11.138]], "sites_fractional": [["O", 0.3268, 0.5039, 0.8553], ["Hf", 0.1266, 0.0373, 0.4541], ["Ta", 0.2021, 0.12, 0.7507], ["O", 0.0702, 0.8758, 0.0493], ["O", 0.9384, 0.0376, 0.4472], ["O", 0.7947, 0.8333, 0.8657], ["O", 0.487, 0.7267, 0.159], ["Hf", 0.6528, 0.4947, 0.8064], ["O", 0.9622, 0.423, 0.278], ["O", 0.1816, 0.9438, 0.721], ["Ta", 0.4603, 0.0079, 0.4571], ["O", 0.64, 0.3712, 0.3931], ["O", 0.7823, 0.5538, 0.1671], ["O", 0.5389, 0.9555, 0.593], ["O", 0.3209, 0.2207, 0.6931], ["Ta", 0.1417, 0.7876, 0.6653], ["O", 0.643, 0.0188, 0.8544], ["O", 0.5154, 0.5929, 0.9411], ["Ta", 0.8823, 0.687, 0.8607], ["O", 0.3418, 0.3216, 0.0065], ["O", 0.4828, 0.3623, 0.5584], ["Ta", 0.7707, 0.7044, 0.4428], ["O", 0.2772, 0.0811, 0.8935], ["O", 0.1179, 0.8529, 0.5074], ["Ta", 0.0476, 0.0193, 0.1336], ["O", 0.7822, 0.1479, 0.9728], ["O", 0.1738, 0.1877, 0.3815], ["O", 0.5001, 0.5543, 0.7151], ["Ta", 0.5538, 0.1561, 0.1784], ["O", 0.9465, 0.3989, 0.0261], ["Hf", 0.5917, 0.8623, 0.2355], ["O", 0.4875, 0.0269, 0.2782], ["O", 0.0187, 0.758, 0.7817], ["O", 0.0213, 0.141, 0.0134], ["O", 0.283, 0.5695, 0.1125], ["O", 0.0836, 0.9457, 0.2952], ["O", 0.8637, 0.9941, 0.1511], ["Ta", 0.1611, 0.5168, 0.5034], ["O", 0.534, 0.3501, 0.8324], ["O", 0.7053, 0.1828, 0.2385], ["O", 0.5178, 0.1683, 0.4662], ["Ta", 0.8245, 0.0748, 0.3163], ["Hf", 0.9271, 0.2674, 0.9004], ["O", 0.0486, 0.6448, 0.2016], ["O", 0.4524, 0.833, 0.3758], ["Ta", 0.8849, 0.1112, 0.6058], ["Hf", 0.1621, 0.7166, 0.0565], ["O", 0.749, 0.3418, 0.8734], ["Ta", 0.4045, 0.6763, 0.8111], ["O", 0.201, 0.4205, 0.3646], ["O", 0.5253, 0.7896, 0.795], ["Ta", 0.4774, 0.3768, 0.3852], ["O", 0.8056, 0.9732, 0.6461], ["O", 0.9899, 0.6376, 0.9877], ["Ta", 0.9383, 0.5181, 0.1408], ["O", 0.5453, 0.2012, 0.0151], ["O", 0.6356, 0.1889, 0.6949], ["O", 0.5276, 0.4746, 0.1272], ["O", 0.6593, 0.7014, 0.3174], ["O", 0.0708, 0.6381, 0.5888], ["Ta", 0.3923, 0.4786, 0.0244], ["Hf", 0.6339, 0.625, 0.0914], ["O", 0.7005, 0.4221, 0.643], ["Ta", 0.6552, 0.27, 0.5491], ["O", 0.6043, 0.9981, 0.1031], ["Hf", 0.7479, 0.9592, 0.0026], ["O", 0.7246, 0.9383, 0.3349], ["Ta", 0.0912, 0.307, 0.2913], ["Hf", 0.3921, 0.3907, 0.7203], ["O", 0.2341, 0.7828, 0.2102], ["Hf", 0.6559, 0.8907, 0.7102], ["Hf", 0.0865, 0.7674, 0.3375], ["Ta", 0.8861, 0.4485, 0.6221], ["O", 0.8265, 0.5899, 0.7327], ["O", 0.1502, 0.3212, 0.1426], ["O", 0.8943, 0.1511, 0.7668], ["O", 0.2705, 0.4686, 0.6118], ["Hf", 0.2063, 0.2041, 0.0092], ["O", 0.3034, 0.0176, 0.5001], ["O", 0.294, 0.717, 0.6816], ["Ta", 0.6456, 0.2001, 0.8744], ["O", 0.746, 0.1383, 0.468], ["O", 0.4339, 0.5332, 0.3587], ["O", 0.9699, 0.1667, 0.2577], ["O", 0.9138, 0.7668, 0.3834], ["Hf", 0.3703, 0.6926, 0.2928], ["O", 0.0251, 0.4146, 0.5226], ["O", 0.7058, 0.7654, 0.5846], ["O", 0.8421, 0.2851, 0.5717], ["O", 0.447, 0.2705, 0.2517], ["O", 0.8247, 0.5555, 0.4873], ["O", 0.1176, 0.2389, 0.8417], ["O", 0.2871, 0.7326, 0.9266], ["O", 0.953, 0.3971, 0.7641], ["O", 0.2188, 0.656, 0.4048], ["O", 0.0674, 0.1143, 0.6139], ["O", 0.7018, 0.7993, 0.0924], ["O", 0.7418, 0.5987, 0.9377], ["O", 0.2058, 0.0792, 0.1372]]}, "structure_after_r2scan": {"lattice_angstrom": [[10.878, -0.048, -0.193], [-0.048, 11.296, -0.201], [-0.193, -0.201, 11.12]], "sites_fractional": [["O", 0.3267, 0.5113, 0.8558], ["Hf", 0.122, 0.0336, 0.467], ["Ta", 0.2021, 0.1204, 0.7618], ["O", 0.0692, 0.8736, 0.0305], ["O", 0.932, 0.0389, 0.4418], ["O", 0.8022, 0.833, 0.8654], ["O", 0.486, 0.7228, 0.1488], ["Hf", 0.6558, 0.4925, 0.8136], ["O", 0.0246, 0.4684, 0.2824], ["O", 0.1883, 0.9482, 0.7208], ["Ta", 0.4617, 0.9999, 0.4495], ["O", 0.6162, 0.3605, 0.4009], ["O", 0.801, 0.5393, 0.166], ["O", 0.5431, 0.9541, 0.5892], ["O", 0.3111, 0.2237, 0.6976], ["Ta", 0.145, 0.7901, 0.6666], ["O", 0.6462, 0.019, 0.8457], ["O", 0.5267, 0.5963, 0.9414], ["Ta", 0.8889, 0.6868, 0.8592], ["O", 0.3274, 0.3352, 0.0125], ["O", 0.4628, 0.3606, 0.5576], ["Ta", 0.7697, 0.6918, 0.4319], ["O", 0.2848, 0.0932, 0.9048], ["O", 0.1131, 0.8513, 0.5093], ["Ta", 0.0589, 0.0062, 0.1293], ["O", 0.7809, 0.1495, 0.9765], ["O", 0.1622, 0.1865, 0.4073], ["O", 0.5021, 0.5511, 0.7157], ["Ta", 0.535, 0.1528, 0.1709], ["O", 0.982, 0.3922, 0.0311], ["Hf", 0.585, 0.8665, 0.2187], ["O", 0.4767, 0.0232, 0.2676], ["O", 0.0301, 0.7587, 0.7852], ["O", 0.0189, 0.1358, 0.0265], ["O", 0.2843, 0.5759, 0.115], ["O", 0.0838, 0.9492, 0.2951], ["O", 0.8699, 0.0053, 0.1584], ["Ta", 0.1609, 0.5196, 0.5], ["O", 0.5268, 0.3578, 0.8425], ["O", 0.6869, 0.1808, 0.241], ["O", 0.5035, 0.1615, 0.4664], ["Ta", 0.8137, 0.0784, 0.3155], ["Hf", 0.9225, 0.2646, 0.9089], ["O", 0.0414, 0.6744, 0.1855], ["O", 0.462, 0.8296, 0.3669], ["Ta", 0.874, 0.1093, 0.6053], ["Hf", 0.1723, 0.7218, 0.0491], ["O", 0.7473, 0.3444, 0.8864], ["Ta", 0.4152, 0.6767, 0.8109], ["O", 0.251, 0.4004, 0.3942], ["O", 0.5404, 0.7856, 0.7935], ["Ta", 0.4378, 0.3799, 0.3843], ["O", 0.8173, 0.9646, 0.6478], ["O", 0.009, 0.6257, 0.9762], ["Ta", 0.962, 0.5241, 0.1347], ["O", 0.5349, 0.1963, 0.0066], ["O", 0.6174, 0.1984, 0.6963], ["O", 0.537, 0.4774, 0.1212], ["O", 0.6653, 0.6931, 0.2929], ["O", 0.072, 0.6399, 0.5831], ["Ta", 0.3946, 0.4852, 0.021], ["Hf", 0.6491, 0.6255, 0.1005], ["O", 0.6997, 0.4183, 0.6486], ["Ta", 0.6405, 0.2693, 0.5407], ["O", 0.5957, 0.9969, 0.0907], ["Hf", 0.7447, 0.9626, 0.9971], ["O", 0.7168, 0.939, 0.328], ["Ta", 0.0807, 0.306, 0.3226], ["Hf", 0.3858, 0.3918, 0.7196], ["O", 0.2391, 0.7899, 0.2099], ["Hf", 0.6618, 0.8851, 0.702], ["Hf", 0.09, 0.7712, 0.3355], ["Ta", 0.8817, 0.442, 0.6179], ["O", 0.8305, 0.5926, 0.728], ["O", 0.156, 0.2902, 0.1821], ["O", 0.8688, 0.1658, 0.7632], ["O", 0.2597, 0.4845, 0.626], ["Hf", 0.2013, 0.207, 0.0244], ["O", 0.3028, 0.001, 0.4915], ["O", 0.3006, 0.7236, 0.6815], ["Ta", 0.6403, 0.2017, 0.8709], ["O", 0.7302, 0.125, 0.4758], ["O", 0.445, 0.5375, 0.3524], ["O", 0.9374, 0.2116, 0.2914], ["O", 0.9151, 0.7569, 0.3834], ["Hf", 0.375, 0.6879, 0.2838], ["O", 0.0285, 0.4063, 0.5068], ["O", 0.7046, 0.7621, 0.5689], ["O", 0.8345, 0.2838, 0.5587], ["O", 0.4339, 0.2701, 0.2456], ["O", 0.8196, 0.546, 0.481], ["O", 0.108, 0.2318, 0.8533], ["O", 0.3019, 0.7376, 0.9281], ["O", 0.9488, 0.3939, 0.7601], ["O", 0.2174, 0.6482, 0.3924], ["O", 0.0573, 0.111, 0.6252], ["O", 0.7048, 0.804, 0.086], ["O", 0.7575, 0.5999, 0.9421], ["O", 0.2184, 0.0672, 0.1329]]}, "run_times": ["r²SCAN and HSE06 on the channel's crystal in our DFT code (8 atoms): 26 s on 16 vCPUs (Intel Xeon).", "melt, quench and vibrations of the glass with PET-MAD, 6 runs (99 atoms): 2,014 to 2,420 s each on 4 vCPUs (AMD EPYC).", "r²SCAN relaxation of the glass in our DFT code, 6 runs (99 atoms): 110 to 450 s each on 16 vCPUs (AMD EPYC, Intel Xeon).", "levels of the glass in our DFT code, once with HSE06 and twice with dielectric-dependent PBE0, 6 runs (99 atoms): 310 to 580 s each on 16 vCPUs (AMD EPYC, Intel Xeon).", "melt and quench of the insulator on the channel with PET-MAD, 10 runs (213 atoms): 583 to 1,486 s each on 16 vCPUs (AMD EPYC, Intel Xeon).", "r²SCAN relaxation of the stack in our DFT code, 10 runs (213 atoms): 142 to 444 s each on 16 vCPUs (AMD EPYC, Intel Xeon)."]}